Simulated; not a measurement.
{"formula": "ZrNb3Ga2C2", "space_group": "P3m1", "property": "orbital make-up of the electronic states", "method": {"name": "r²SCAN, with Löwdin's projections of the states", "program": "our DFT code", "known_error": "In our tests on 61 crystals, our DFT code and VASP agreed within 0.05 eV on a centre and 1 point on a share nine times in ten, but another choice of orbitals often changes a share by 10 to 60% of itself, and typically moves a centre by 0.1 eV, or by 0.3 for an early metal's d and 0.7 for a metal's p."}, "notes": ["Our DFT code projects the states on free atoms' orbitals, made orthogonal by Löwdin's method, and our own script averages over energy, so counts and shares are approximate.", "A shell's centre is the mean energy of the middle 80% of its filled states, over all its element's atoms, and its marks are the means around their 10% and 90% points. Its count includes its share of the bonds, so a formally empty shell has one too.", "Energies are from the Fermi level, and states are counted down to −17 eV. A shell may have gaps between its marks, so its centre is a mean and needn't be a level. Weight in a distant band can pull a mark far out, and the centre too.", "Densities of states are of both spins, and are converged to about 5%, except beside narrow peaks and in dips. Those at the Fermi level are averaged over about 0.1 eV, so beside a steep edge they take in its tail.", "The rest of the states lies in shells that aren't named, such as most elements' outer s, or in no orbital, as between the atoms. Most metals' empty p shells aren't projected on, so their neighbours' counts and shares take in part of that weight."], "structure": {"cell": {"a": 3.178, "c": 13.716}, "sites": [["Zr", "1a", 0, 0, 0], ["Nb", "1a", 0, 0, 0.3253], ["Nb", "1b", "1/3", "2/3", 0.5009], ["Nb", "1b", "1/3", "2/3", 0.8147], ["Ga", "1a", 0, 0, 0.6574], ["Ga", "1b", "1/3", "2/3", 0.1676], ["C", "1c", "2/3", "1/3", 0.4127], ["C", "1c", "2/3", "1/3", 0.9027]], "relaxed_in": "r²SCAN", "starting_structure": "a calculated one from the Open Quantum Materials Database"}, "values": {"filled_shells": {"Zr 4d": {"electrons_per_atom": 3.0, "centre_eV": -2.9, "lower_mark_eV": null, "upper_mark_eV": -0.7}, "Nb 4d": {"electrons_per_atom": 4.1, "centre_eV": -3.18, "lower_mark_eV": null, "upper_mark_eV": -0.7}, "Ga 4s": {"electrons_per_atom": 1.2, "centre_eV": -6.33, "lower_mark_eV": -8.6, "upper_mark_eV": -3.3}, "Ga 4p": {"electrons_per_atom": 2.1, "centre_eV": -2.76, "lower_mark_eV": -7.0, "upper_mark_eV": -1.1}, "C 2p": {"electrons_per_atom": 3.1, "centre_eV": -4.4, "lower_mark_eV": -5.7, "upper_mark_eV": -2.9}}, "states_at_the_fermi_level_per_eV_per_atom": 0.38, "mean_states_per_eV_per_atom_in_ranges_from_the_fermi_level": {"−1.5 to 0 eV": 0.4, "−0.3 to 0 eV": 0.33, "0 to 0.3 eV": 0.39, "0 to 1.5 eV": 0.49}, "shares_at_the_fermi_level_percent": {"Nb 4d": 62, "Zr 4d": 19, "Ga 4p": 12, "C 2p": 4, "Ga 4s": 1, "the rest": 3}, "states_at_the_fermi_level_per_eV_per_atom_of_its_element": {"Zr 4d": 0.58, "Nb 4d": 0.62, "Ga 4s": 0.008, "Ga 4p": 0.17, "C 2p": 0.062}}, "ground_state": {"method": "r²SCAN", "program": "our DFT code", "energy_above_hull_meV_per_atom": 26, "magnetic_order": "none"}, "notes_on_the_results": {"notes": ["Part of Zr 4d lies far down, among the s bands, which pull its lower mark down to −7.7 eV, so that isn't given as a value.", "Part of Nb 4d lies far down, among the s bands, which pull its lower mark down to −7.6 eV, so that isn't given as a value.", "Within 1.5 eV of the Fermi level the density of states, per eV and atom and averaged over about 0.1 eV, is highest (0.75) at −1.30 eV. It stays above half of that from −2.93 to −1.07 eV, which reaches beyond those 1.5 eV. Within 1.5 eV of the Fermi level it is lowest (0.24) at −0.55 eV."]}, "run_times": {"this_property": ["Our DFT code, r²SCAN single point with density of states (8 atoms, 507 k-points, 2,880-point k-mesh for the density of states): 26 s on 16 vCPUs (AMD EPYC)."]}}